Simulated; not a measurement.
{"material": "amorphous Zr₀.₆Ge₀.₄O₂ on Si", "family": "amorphous insulators on silicon, germanium and other cubic channels", "design": {"channel": "Si", "host": "Zr", "guest": "Ge", "share": 0.4, "nitrogen": 0}, "what": "one cell of amorphous Zr₀.₆Ge₀.₄O₂", "formula": "Zr21Ge14O70", "method": "Quenched from the melt with the learned potential PET-MAD, which also gave the vibrations, and relaxed with its cell in r²SCAN (our DFT code). The gap with vibrations is from one snapshot, so its difference from the gap at rest is noisy. A gap is at Γ. It passes over one filled level for every 20 anions, and up to as many empty ones that are spread over fewer than ten atoms. The optical permittivity is from r²SCAN in VASP.", "check_against_measurements": {"summary": "This method failed its check, against internal photoemission from one group on 12 channels and photoemission from seven groups on silicon. Between channels, a change in the insulator's conduction edge over the channel's valence edge was 0.68 eV off (root mean square), where 0.5 was allowed and predicting no change gives 0.70. A change of insulator was 0.69 eV off for electrons, against 0.64, and 0.87 for holes, against 0.92. Without silica, both were about twice as far off as predicting no change. Against internal photoemission, the conduction edges of insulators other than silica lay 0.5 eV too low on silicon, on average, and 0.5 eV too high on germanium. Barriers for holes were 0.7 eV too high on average, and Al₂O₃'s and HfO₂'s on silicon 0.9 to 2.3 eV too high. Nine of the alloy channels weren't compared, SiGe among them. The channel's gap, which the barrier for electrons subtracts, is unchecked, as are the density, the permittivity and the bonds.", "properties": {}}, "caveats": ["By our own rule, a cell is partly crystallised if its cations' strongest Bragg peak is over half a perfect crystal's. Glassy ones have 0.15 to 0.4 of it, and some lie between.", "The hybrid's gaps of these glasses can miss those of real films by about 2 eV either way. Silica's is 9.9 eV against a measured 8.9 (Afanas'ev and Stesmans, 2000)."], "quench_ps": 13.8, "partly_crystallised": false, "density_g_cm3": 4.596, "optical_permittivity_zz": 3.655, "gap_ev": {"r2scan": 4.245, "hse06": 5.355, "dielectric_dependent_pbe0": 6.343, "dielectric_dependent_pbe0_with_vibrations": 5.693}, "cations": {"Ge": {"anions_around": 4.214, "median_bond_angstrom": 1.765}, "Zr": {"anions_around": 6.333, "median_bond_angstrom": 2.135}}, "largest_force_left_ev_angstrom": 0.029, "structure_from_learned_potential": {"lattice_angstrom": [[11.454, 0.0, 0.0], [0.0, 11.454, 0.0], [0.0, 0.0, 11.454]], "sites_fractional": [["O", 0.6211, 0.1275, 0.2326], ["O", 0.1636, 0.5548, 0.4806], ["O", 0.549, 0.0335, 0.8219], ["O", 0.9837, 0.1989, 0.6617], ["O", 0.5569, 0.6023, 0.9229], ["O", 0.9428, 0.4381, 0.679], ["O", 0.3887, 0.508, 0.5131], ["Zr", 0.3009, 0.8442, 0.9526], ["Zr", 0.76, 0.7752, 0.1699], ["O", 0.8172, 0.4126, 0.0803], ["Zr", 0.7752, 0.8955, 0.6527], ["O", 0.9946, 0.8417, 0.9579], ["O", 0.2067, 0.9946, 0.5351], ["Zr", 0.0709, 0.5508, 0.6457], ["Zr", 0.5132, 0.6213, 0.5353], ["O", 0.3669, 0.2262, 0.9065], ["Ge", 0.3161, 0.0432, 0.6264], ["O", 0.4161, 0.1128, 0.5308], ["O", 0.7892, 0.0506, 0.7752], ["O", 0.3943, 0.4443, 0.8643], ["Ge", 0.8107, 0.6563, 0.4697], ["Ge", 0.4312, 0.5935, 0.84], ["Zr", 0.4653, 0.0785, 0.1438], ["O", 0.0435, 0.5597, 0.0203], ["O", 0.6242, 0.3692, 0.9714], ["O", 0.3824, 0.9131, 0.6706], ["Zr", 0.2292, 0.1135, 0.9231], ["O", 0.7614, 0.8967, 0.0418], ["O", 0.3465, 0.3853, 0.3245], ["O", 0.2105, 0.9481, 0.8626], ["Ge", 0.0546, 0.5312, 0.3584], ["O", 0.4813, 0.7601, 0.4136], ["O", 0.7529, 0.302, 0.7485], ["O", 0.1493, 0.1735, 0.0756], ["Zr", 0.9637, 0.2021, 0.0611], ["O", 0.1341, 0.3949, 0.3481], ["Ge", 0.1315, 0.7616, 0.2159], ["O", 0.1923, 0.7626, 0.0753], ["O", 0.8068, 0.5402, 0.8558], ["Ge", 0.0254, 0.2274, 0.8004], ["O", 0.1603, 0.2782, 0.846], ["O", 0.3471, 0.9965, 0.0374], ["O", 0.4595, 0.6381, 0.6992], ["Zr", 0.9326, 0.7012, 0.8942], ["Zr", 0.694, 0.5373, 0.0009], ["Ge", 0.5014, 0.3872, 0.3302], ["Ge", 0.2646, 0.4284, 0.4583], ["O", 0.4071, 0.9883, 0.3005], ["O", 0.3708, 0.6324, 0.1494], ["O", 0.54, 0.5354, 0.3532], ["Zr", 0.2113, 0.2928, 0.2045], ["O", 0.0406, 0.3496, 0.1354], ["Zr", 0.7477, 0.0867, 0.3558], ["Zr", 0.4453, 0.3347, 0.01], ["O", 0.7966, 0.2291, 0.4414], ["O", 0.5602, 0.3639, 0.1895], ["O", 0.7703, 0.7055, 0.3327], ["O", 0.0457, 0.0221, 0.3282], ["O", 0.2886, 0.4162, 0.0822], ["O", 0.6224, 0.9808, 0.4308], ["O", 0.5759, 0.84, 0.2211], ["O", 0.8306, 0.6596, 0.0473], ["Zr", 0.66, 0.1628, 0.8395], ["Ge", 0.5052, 0.9012, 0.7602], ["O", 0.0176, 0.1055, 0.8961], ["O", 0.9325, 0.5251, 0.2609], ["O", 0.7873, 0.1614, 0.9773], ["O", 0.6383, 0.1564, 0.6349], ["O", 0.2146, 0.8419, 0.3077], ["O", 0.471, 0.3089, 0.6862], ["Ge", 0.522, 0.9012, 0.3562], ["Zr", 0.2997, 0.3326, 0.7357], ["O", 0.9518, 0.5812, 0.4744], ["O", 0.8428, 0.1949, 0.1993], ["O", 0.2681, 0.1375, 0.7327], ["O", 0.8143, 0.9429, 0.272], ["O", 0.821, 0.0224, 0.5333], ["O", 0.9411, 0.3245, 0.8925], ["Zr", 0.8728, 0.9649, 0.9308], ["O", 0.9645, 0.0251, 0.0921], ["O", 0.2312, 0.1704, 0.3177], ["Zr", 0.6972, 0.2524, 0.1158], ["O", 0.3026, 0.6535, 0.9094], ["Zr", 0.8177, 0.1826, 0.6026], ["O", 0.983, 0.8039, 0.2106], ["O", 0.5619, 0.1682, 0.0173], ["O", 0.4571, 0.8185, 0.8782], ["O", 0.6117, 0.8438, 0.6675], ["O", 0.8479, 0.7716, 0.5618], ["Zr", 0.218, 0.0094, 0.3672], ["Ge", 0.9589, 0.9572, 0.2274], ["Zr", 0.5038, 0.6673, 0.2422], ["Ge", 0.851, 0.4089, 0.7946], ["O", 0.0362, 0.6697, 0.7598], ["Ge", 0.5149, 0.2225, 0.5711], ["O", 0.6383, 0.6357, 0.1416], ["O", 0.2035, 0.4822, 0.7202], ["O", 0.143, 0.6106, 0.2448], ["O", 0.3781, 0.2212, 0.1468], ["O", 0.5546, 0.2944, 0.4391], ["Ge", 0.9531, 0.4776, 0.1183], ["O", 0.6865, 0.5928, 0.5364], ["Zr", 0.229, 0.5763, 0.0534], ["O", 0.8327, 0.8265, 0.8089], ["O", 0.2529, 0.3184, 0.5614]]}, "structure_after_r2scan": {"lattice_angstrom": [[11.459, 0.148, -0.205], [0.148, 11.441, 0.656], [-0.205, 0.656, 11.212]], "sites_fractional": [["O", 0.622, 0.1208, 0.2451], ["O", 0.164, 0.5539, 0.4627], ["O", 0.568, 0.0388, 0.8527], ["O", 0.9769, 0.2277, 0.6508], ["O", 0.5501, 0.6129, 0.8944], ["O", 0.9427, 0.4663, 0.6695], ["O", 0.3898, 0.4834, 0.5123], ["Zr", 0.313, 0.8545, 0.9475], ["Zr", 0.8154, 0.7324, 0.1589], ["O", 0.8144, 0.4079, 0.0744], ["Zr", 0.7558, 0.8827, 0.6266], ["O", 0.002, 0.8314, 0.946], ["O", 0.2212, 0.967, 0.5638], ["Zr", 0.0744, 0.569, 0.6263], ["Zr", 0.5133, 0.5929, 0.5253], ["O", 0.3514, 0.2317, 0.9159], ["Ge", 0.3103, 0.0336, 0.6621], ["O", 0.4194, 0.0908, 0.5662], ["O", 0.7984, 0.0789, 0.7877], ["O", 0.391, 0.4471, 0.8549], ["Ge", 0.7988, 0.639, 0.4645], ["Ge", 0.4176, 0.597, 0.8201], ["Zr", 0.4671, 0.065, 0.1511], ["O", 0.0584, 0.5636, 0.9966], ["O", 0.6136, 0.3796, 0.9697], ["O", 0.3775, 0.9161, 0.7622], ["Zr", 0.2145, 0.1161, 0.9375], ["O", 0.7857, 0.8718, 0.0452], ["O", 0.3354, 0.3884, 0.3175], ["O", 0.1902, 0.9613, 0.8796], ["Ge", 0.0522, 0.5326, 0.3417], ["O", 0.4947, 0.7446, 0.4104], ["O", 0.7444, 0.3219, 0.7223], ["O", 0.1372, 0.1728, 0.0895], ["Zr", 0.9518, 0.2097, 0.061], ["O", 0.1228, 0.3912, 0.3465], ["Ge", 0.1516, 0.7657, 0.2148], ["O", 0.2029, 0.7727, 0.0704], ["O", 0.7928, 0.553, 0.829], ["Ge", 0.0168, 0.2472, 0.7937], ["O", 0.1518, 0.2899, 0.8411], ["O", 0.3429, 0.999, 0.0438], ["O", 0.4431, 0.643, 0.6722], ["Zr", 0.9466, 0.7047, 0.8649], ["Zr", 0.6878, 0.5399, 0.9789], ["Ge", 0.4902, 0.3904, 0.3238], ["Ge", 0.2593, 0.421, 0.4522], ["O", 0.4083, 0.9969, 0.3354], ["O", 0.3906, 0.6393, 0.1378], ["O", 0.5364, 0.5343, 0.3403], ["Zr", 0.2046, 0.2867, 0.2073], ["O", 0.0326, 0.3544, 0.1293], ["Zr", 0.7602, 0.077, 0.3603], ["Zr", 0.436, 0.333, 0.0157], ["O", 0.783, 0.2276, 0.4321], ["O", 0.5485, 0.3638, 0.1864], ["O", 0.742, 0.6955, 0.3224], ["O", 0.0539, 0.0017, 0.3371], ["O", 0.286, 0.4202, 0.0803], ["O", 0.6417, 0.9449, 0.4505], ["O", 0.5434, 0.8745, 0.2143], ["O", 0.8532, 0.6293, 0.0234], ["Zr", 0.6558, 0.1817, 0.8355], ["Ge", 0.529, 0.9028, 0.816], ["O", 0.0113, 0.1192, 0.8993], ["O", 0.934, 0.5513, 0.2295], ["O", 0.7759, 0.1826, 0.9827], ["O", 0.6411, 0.1484, 0.6382], ["O", 0.2308, 0.8386, 0.3104], ["O", 0.4806, 0.282, 0.7105], ["Ge", 0.5258, 0.8947, 0.3693], ["Zr", 0.3004, 0.3303, 0.7392], ["O", 0.9496, 0.5868, 0.4516], ["O", 0.8448, 0.1818, 0.2068], ["O", 0.2593, 0.14, 0.7445], ["O", 0.8239, 0.9313, 0.2898], ["O", 0.8333, 0.0224, 0.5427], ["O", 0.9295, 0.3366, 0.8814], ["Zr", 0.8854, 0.9647, 0.9246], ["O", 0.96, 0.0222, 0.0907], ["O", 0.2204, 0.1657, 0.3418], ["Zr", 0.6907, 0.2541, 0.1199], ["O", 0.3035, 0.6679, 0.8947], ["Zr", 0.8136, 0.1848, 0.6027], ["O", 0.9973, 0.7982, 0.2155], ["O", 0.5533, 0.1772, 0.0276], ["O", 0.4913, 0.827, 0.9509], ["O", 0.604, 0.8511, 0.7028], ["O", 0.8229, 0.7503, 0.5552], ["Zr", 0.2254, 0.998, 0.3878], ["Ge", 0.9606, 0.9505, 0.2356], ["Zr", 0.5275, 0.6861, 0.2192], ["Ge", 0.8369, 0.4266, 0.77], ["O", 0.048, 0.6906, 0.731], ["Ge", 0.5063, 0.2116, 0.5829], ["O", 0.6587, 0.6457, 0.1169], ["O", 0.2067, 0.4863, 0.7024], ["O", 0.1534, 0.6099, 0.2324], ["O", 0.3696, 0.2086, 0.1593], ["O", 0.5379, 0.2891, 0.4446], ["Ge", 0.9483, 0.4888, 0.0907], ["O", 0.6901, 0.5571, 0.5389], ["Zr", 0.2356, 0.5863, 0.0518], ["O", 0.8371, 0.8406, 0.7906], ["O", 0.2557, 0.3059, 0.5652]]}, "run_times": ["r²SCAN and HSE06 on the channel's crystal in our DFT code (8 atoms): 26 s on 16 vCPUs (Intel Xeon).", "melt, quench and vibrations of the glass with PET-MAD, 6 runs (105 atoms): 1,960 to 2,184 s each on 4 vCPUs (AMD EPYC).", "r²SCAN relaxation of the glass in our DFT code, 6 runs (105 atoms): 187 to 581 s each on 16 vCPUs (AMD EPYC, Intel Xeon).", "levels of the glass in our DFT code, once with HSE06 and twice with dielectric-dependent PBE0, 6 runs (105 atoms): 316 to 490 s each on 16 vCPUs (AMD EPYC).", "melt and quench of the insulator on the channel with PET-MAD, 10 runs (224 atoms): 482 to 1,218 s each on 16 vCPUs (AMD EPYC, Intel Xeon).", "r²SCAN relaxation of the stack in our DFT code, 10 runs (224 atoms): 126 to 474 s each on 16 vCPUs (AMD EPYC, Intel Xeon)."]}